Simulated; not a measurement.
{"formula": "FePS3", "space_group": "C2/m", "property": "the electronic and static permittivities, Born charges and optical vibrations at Γ", "method": {"name": "the dielectric response, starting from the crystal as relaxed in HSEsol", "program": "Our DFT code and perhaps", "as_run": ["Our DFT code calculated the response to a field and the vibrations at Γ by perturbation theory in HSEsol, for the relaxed crystal, in its magnetic order and averaged over that order's domains. The force constants come from a coarser k-mesh than usual, on which soft polar vibrations come out too soft."], "in_general": "Perturbation theory gives the electronic permittivity and, except in most magnets, the Born charges. Where it can't take the ground state's functional, another stands in. Harmonic vibrations give the ions' part. Against measurements, r²SCAN's electronic permittivity was typically 5% off (HSE06's 2%), at worst 31% high or 66% low, and the top frequency 3%. Across 120 crystals, r²SCAN's static permittivity was typically 4% off below 20, and 21% above. Our DFT code gives the electrons' response and force constants. A repeat uses VASP. Our own scripts take slopes where runs give only forces or Berry phases, impose symmetry and sum rules, find the modes, and apply Gonze and Lee's formulas."}, "notes": ["Our DFT code calculated the response to a field and the vibrations at Γ by perturbation theory in HSEsol, for the relaxed crystal, in its magnetic order and averaged over that order's domains. The force constants come from a coarser k-mesh than usual, on which soft polar vibrations come out too soft."], "caution": "Some of these results are doubtful; see the notes after them.", "values": {"electronic_permittivity": null, "static_permittivity": null, "refractive_index": null, "birefringence": null, "lowest_optical_vibration_at_Γ_in_cm⁻¹": null, "highest_vibration_at_Γ_without_the_longitudinal_shift_in_cm⁻¹": null, "highest_vibration_at_Γ_with_the_longitudinal_shift_in_cm⁻¹": null}, "structure": {"cell": {"a": 5.892, "b": 10.236, "c": 6.922, "beta": 106.48}, "sites": [["Fe", "4g", 0, 0.17, 0], ["P", "4i", 0.447, 0, 0.8368], ["S", "4i", 0.2443, 0, 0.2355], ["S", "8j", 0.2445, 0.3339, 0.2384]], "relaxed_in": "HSEsol", "starting_structure": "a measured one from the Crystallography Open Database"}, "notes_on_the_results": {"notes": ["This tool's values are printed only as calculated, and are too unsure to count as results. The response to a field didn't converge with the k-points of our usual mesh, and a run on a finer one gave no result. It has a soft vibration that may be polar, which may need a finer k-mesh than is used for a cell of this size.", "Electronic permittivity ε∞, with the ions held: 6.66 along b, and from 3.87 to 6.65 in the plane of a and c, with a mean of 5.73. Well below the gap and above the vibrations, the mean gives a refractive index of 2.393, and the birefringence is 0.614. Light that passes straight through the layers has indices of 2.579 and 2.581, which differ by 0.002.", "Born charges in e, as means over directions: Fe +1.92 (principal values +0.98, +2.35 and +2.42), P +2.17 (principal values +0.66, +2.93 and +2.93), S1 −1.37 (principal values −2.15, −1.34 and −0.61), S2 −1.36 (principal values −2.18, −1.40 and −0.50).", "The static permittivity is too unsure to count as a result. A polar vibration, at 39i cm⁻¹, is too near zero to tell whether the crystal would distort, since for such a vibration a real frequency under 51 cm⁻¹ can't be told from an imaginary one. From the electrons and the real vibrations alone, the static permittivity would be 8.18 along b, and from 4.18 to 12.2 in the plane of a and c, with a mean of 8.18.", "Optical vibrations at Γ, without the longitudinal shift, run from 39i to 598 cm⁻¹, and number 27. The lowest one's kinetic energy is 69% Fe and 25% S, and the highest one's 82% P and 18% S. With the field that a long polar wave brings, the highest frequency in any direction is 622 cm⁻¹, and that vibration's kinetic energy is 60% P and 40% S.", "By site, the lowest vibration's kinetic energy is 69% Fe and 17% S2."], "on_the_method": {"caveats": ["This tool's values are printed only as calculated, and are too unsure to count as results. The response to a field didn't converge with the k-points of our usual mesh, and a run on a finer one gave no result. It has a soft vibration that may be polar, which may need a finer k-mesh than is used for a cell of this size.", "The static permittivity is too unsure to count as a result. A polar vibration, at 39i cm⁻¹, is too near zero to tell whether the crystal would distort, since for such a vibration a real frequency under 51 cm⁻¹ can't be told from an imaginary one."]}}, "run_times": {"this_calculation": ["Our DFT code, HSEsol DFPT Γ-point phonons with their ground state (20 atoms, 12 k-points, spin-polarised): 4.4 h on 32 vCPUs (Intel Xeon).", "Our DFT code, HSEsol single point (20 atoms, 24 k-points, spin-polarised): 21 min on 16 vCPUs (Intel Xeon).", "Our DFT code, HSEsol DFPT permittivity and Born charges with their ground state (20 atoms, 24 k-points, spin-polarised): 99 min on 32 vCPUs (Intel Xeon).", "Our DFT code, HSEsol DFPT permittivity and Born charges with their ground state, unfinished (20 atoms, 90 k-points, spin-polarised): 20 h on 32 vCPUs (Intel Xeon).", "Together these used 840 vCPU-hours."]}}